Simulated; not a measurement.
{"formula": "C16H14N2O3S2", "space_group": "P-1", "property": "relaxed structure and formation energy", "method": {"name": "r²SCAN+rVV10", "program": "dft", "known_error": "On molecular and organic crystals with hydrogen in our tests, none with a Hubbard U, it put 14 formation energies 0.1 eV per atom below their measured enthalpies, and made volumes 5% too small, on average. Its competing phases and elements may have used any of our builds. Put on one zero, their energies agreed within 0.13 meV per atom in nine of ten, but about one magnetic run in fifty ended in another state."}, "notes": ["The hull is built from a list of measured and predicted phases of these elements, in the same method. Most of those were relaxed by a learned potential and then loosely by DFT, which in a few left the potential's cell as it was.", "The formation energy leaves out zero-point energy, which matters with so much hydrogen.", "The cohesive energy is relative to free atoms, and not to free molecules.", "An organic compound can lie far above the hull and still keep, since its bonds change only over high barriers.", "The groups are judged by their atoms' distances, and leave out bonds to metals.", "A label such as C1 counts that element's sites, in the structure's order.", "The formation energy is relative to graphite, H₂ molecules, O₂ molecules, N₂ molecules and orthorhombic S₈.", "Our list of phases has no other structure of this formula, so none was compared.", "In a crystal of molecules, the gap in r²SCAN+rVV10 was typically 35 to 45% narrower than by G₀W₀ in our tests."], "structure": {"cell": {"a": 7.033, "b": 7.729, "c": 13.938, "alpha": 83.02, "beta": 88.18, "gamma": 82.29}, "sites": [["C", "2i", 0.0223, 0.0304, 0.3584], ["C", "2i", 0.1504, 0.1423, 0.9652], ["C", "2i", 0.1634, 0.4583, 0.8995], ["C", "2i", 0.1672, 0.6829, 0.3529], ["C", "2i", 0.2246, 0.5119, 0.6015], ["C", "2i", 0.2301, 0.5279, 0.4998], ["C", "2i", 0.2593, 0.2915, 0.9303], ["C", "2i", 0.2636, 0.5955, 0.8633], ["C", "2i", 0.305, 0.3591, 0.6546], ["C", "2i", 0.3205, 0.3822, 0.455], ["C", "2i", 0.3195, 0.4071, 0.3528], ["C", "2i", 0.3962, 0.2165, 0.6093], ["C", "2i", 0.4046, 0.2288, 0.5101], ["C", "2i", 0.4373, 0.5995, 0.1096], ["C", "2i", 0.4599, 0.2656, 0.9263], ["C", "2i", 0.4633, 0.5644, 0.8581], ["H", "2i", -0.0036, 0.1852, 0.9672], ["H", "2i", 0.0083, 0.4819, 0.9025], ["H", "2i", -0.0049, 0.8427, 0.686], ["H", "2i", 0.1117, -0.0065, 0.6041], ["H", "2i", 0.1346, 0.0268, 0.4109], ["H", "2i", 0.1566, 0.6223, 0.6365], ["H", "2i", 0.1939, 0.0845, 0.0379], ["H", "2i", 0.1783, 0.0395, 0.9173], ["H", "2i", 0.188, 0.7244, 0.8395], ["H", "2i", 0.2994, 0.3479, 0.7328], ["H", "2i", 0.2825, 0.6202, 0.1145], ["H", "2i", 0.4606, 0.0994, 0.6535], ["H", "2i", 0.4783, 0.1241, 0.4726], ["H", "2i", 0.4638, 0.863, 0.0498], ["O", "2i", 0.2157, 0.2937, 0.1615], ["O", "2i", 0.4121, 0.2698, 0.3086], ["O", "2i", 0.4732, 0.9006, 0.8176], ["N", "2i", 0.1544, 0.6804, 0.4469], ["N", "2i", 0.2424, 0.549, 0.3019], ["S", "2i", 0.0923, 0.8727, 0.2751], ["S", "2i", 0.4116, 0.2641, 0.1906]], "relaxed_in": "r²SCAN+rVV10", "before_relaxation": {"source": "a measured one from the Crystallography Open Database", "space_group": "P-1", "cell": {"a": 7.2, "b": 7.811, "c": 14.101, "alpha": 82.82, "beta": 87.62, "gamma": 81.45}, "sites": [["C", "2i", 0.0084, 0.0233, 0.3595], ["C", "2i", 0.147, 0.1515, 0.9648], ["C", "2i", 0.1619, 0.4636, 0.8965], ["C", "2i", 0.1699, 0.6823, 0.3537], ["C", "2i", 0.2216, 0.5086, 0.5997], ["C", "2i", 0.2316, 0.5248, 0.4985], ["C", "2i", 0.2546, 0.2987, 0.9285], ["C", "2i", 0.26, 0.5977, 0.8602], ["C", "2i", 0.3038, 0.3585, 0.6518], ["C", "2i", 0.3253, 0.3842, 0.4544], ["C", "2i", 0.3268, 0.4108, 0.353], ["C", "2i", 0.3992, 0.2195, 0.607], ["C", "2i", 0.4113, 0.2318, 0.5092], ["C", "2i", 0.4483, 0.5975, 0.1109], ["C", "2i", 0.4506, 0.2712, 0.925], ["C", "2i", 0.4553, 0.565, 0.8557], ["H", "2i", 0.0119, 0.1929, 0.961], ["H", "2i", 0.0286, 0.4846, 0.8996], ["H", "2i", 0.0313, 0.8617, 0.6758], ["H", "2i", 0.0982, 0.0156, 0.6027], ["H", "2i", 0.11, 0.0308, 0.4023], ["H", "2i", 0.1581, 0.6017, 0.6314], ["H", "2i", 0.179, 0.11, 0.0315], ["H", "2i", 0.18, 0.0557, 0.9257], ["H", "2i", 0.1952, 0.71, 0.8387], ["H", "2i", 0.2959, 0.3485, 0.7196], ["H", "2i", 0.3149, 0.6177, 0.1127], ["H", "2i", 0.4555, 0.1167, 0.6444], ["H", "2i", 0.4771, 0.1384, 0.4786], ["H", "2i", 0.4843, 0.8403, 0.0523], ["O", "2i", 0.2314, 0.298, 0.1648], ["O", "2i", 0.4224, 0.2741, 0.3089], ["O", "2i", 0.466, 0.8971, 0.8143], ["N", "2i", 0.1533, 0.6784, 0.4468], ["N", "2i", 0.2506, 0.5507, 0.3024], ["S", "2i", 0.0905, 0.8701, 0.2767], ["S", "2i", 0.4216, 0.2664, 0.1936]]}}, "values": {"formation_energy_eV_per_atom": -0.142, "energy_above_hull_meV_per_atom": 232, "cohesive_energy_eV_per_atom": 5.02, "band_gap_eV": 2.81, "gap_is_direct": false, "least_direct_gap_eV": 2.86, "density_g_per_cm3": 1.54, "volume_Å3_per_atom": 10.07, "magnetic_order": "none", "covalent_groups_of_non_metals_per_formula_unit": {"C16H14N2O3S2": 1}, "dimensions_of_bonding": 0, "is_polar": false, "nearest_neighbours_Å": {"C–H": 1.08, "C–N": 1.29, "C–C": 1.37, "C–O": 1.37, "O–S": 1.43, "C–S": 1.75}, "neighbours": {"C1": "3 H at 1.09 Å and 1 S at 1.80 Å", "C2": "3 H at 1.09 Å and 1 C at 1.49 Å", "C3, C5, C8, C9, C12, C13, C14 and C15": "1 H at 1.08 Å and 2 C at 1.37 to 1.41 Å (C–C–C 119 to 121°)", "C4": "2 N at 1.31 and 1.37 Å (127° apart) and 1 S at 1.75 Å", "C6": "1 N at 1.37 Å and 2 C at 1.41 and 1.42 Å", "C7 and C10": "3 C at 1.40 to 1.49 Å", "C11": "1 N at 1.29 Å, 1 O at 1.37 Å and 1 C at 1.41 Å", "C16": "2 C at 1.39 Å (121° apart) and 1 S at 1.75 Å", "H1, H2, H3, H4, H5, H6, H7, H8, H9, H10, H11, H12, H13 and H14": "1 C at 1.08 to 1.09 Å", "O1 and O3": "1 S at 1.43 Å", "O2": "1 C at 1.37 Å and 1 S at 1.65 Å (C–O–S 123°)", "N1 and N2": "2 C at 1.29 to 1.37 Å (116° apart)", "S1": "2 C at 1.75 and 1.80 Å (102° apart)", "S2": "3 O (2 at 1.43 and 1 at 1.65 Å, the nearest two 121° apart) and 1 C at 1.75 Å"}, "lowest_mixture_of_other_formulas": [{"formula": "C", "share_of_atoms": 0.432}, {"formula": "H2O", "space_group": "R-3", "share_of_atoms": 0.243, "formation_energy_eV_per_atom": -1.067, "structure_is_from": "the Materials Project"}, {"formula": "(NH4)2S", "space_group": "Fm-3m", "share_of_atoms": 0.223, "formation_energy_eV_per_atom": -0.377, "structure_is_from": "OQMD"}, {"formula": "(NH4)2S5", "space_group": "P2_1/c", "share_of_atoms": 0.101, "formation_energy_eV_per_atom": -0.3, "structure_is_from": "the Materials Project"}], "energy_above_that_mixture_meV_per_atom": 232}, "measured": ["Measured at 123 K: a = 7.200 Å, b = 7.811 Å, c = 14.101 Å, α = 82.82°, β = 87.62° and γ = 81.45° (Journal of Organic Chemistry, 2013; COD 4028583). The relaxed volume is 4.2% smaller. In the measured cell, the relaxed fractional coordinates put every atom but H within 0.14 Å of its measured place, and every H within 0.34 Å. A measured place of H is often rough, above all where it was found with X-rays, which hardly see H and put it too near the atom that it is bonded to."], "notes_on_the_results": {"notes": ["DFT reaches this structure both by itself and after a learned potential has taken the relaxation's first steps. No distortion of lower symmetry was looked for, except any that an order of spins or orbitals brings, so the crystal may be unstable against one.", "The strongest bonds, judged by their lengths, form separate C₁₆H₁₄O₃N₂S₂ groups, and the shortest contact between those is H–H at 1.96 Å. Between atoms other than H it is C–O at 3.14 Å.", "No moments survive from a start with parallel spins.", "The band gap is indirect, from the zone-boundary point k = (0.5, 0.5, 0.5) to the zone-boundary point k = (0, 0, 0.5). The least direct gap lies at the zone-boundary point k = (0.5, 0, 0.5). Here k is in the reciprocal axes of the conventional cell."]}, "run_times": {"relaxation_and_ground_state": ["The learned potential PET-MAD, first guess at the structure, which DFT may not use (74 atoms): 74 s on 4 vCPUs (AMD EPYC).", "r²SCAN+rVV10 single point, 2 runs (74 atoms, 18 k-points, spin-polarised): 22 to 24 s each on 16 vCPUs (AMD EPYC).", "r²SCAN+rVV10 relaxation, 4 runs (74 atoms): from 18 s (18 k-points, 2 steps) to 77 s (18 k-points, 17 steps) on 16 vCPUs (AMD EPYC), summing to 2.8 min.", "r²SCAN+rVV10 single point with band energies, 3 runs (74 atoms, 18 k-points): from 17 s (bands at 15 k-points) to 43 s (bands at 95 k-points) on 16 vCPUs (AMD EPYC), summing to 99 s.", "Together these used 88 vCPU-minutes."]}}